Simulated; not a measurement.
{"formula": "BaCo(CO3)2", "space_group": "P-1", "property": "effective masses", "method": {"name": "r²SCAN+U without spin–orbit coupling or phonons, as the bare bands' conductivity masses, averaged over each edge's carriers at 300 K", "program": "The DFT code and BoltzTraP2 26.3.1"}, "notes": ["A carrier's mass is the harmonic mean over directions.", "The distance to the next band is the least at one k-point, among the states within 0.1 eV of the edge.", "The moments are held in their order, which a real crystal may have lost at 300 K. Another order, even of nearly the same energy, can halve or double a heavy mass.", "Values are capped at 50 mₑ. A heavier mass is only rough, and the interpolation's noise can make it far too light.", "These masses can depend strongly on the U, and with the same U two codes differed by a quarter in one of our tests. Real carriers in such a crystal may hop as small polarons, which are left out.", "The remaining notes are on the crystal's structure and ground state.", "The crystal's structure is within 0.1 Å of space group R-3.", "In our tests on oxides, the gap in r²SCAN with a U missed measured ones by 0.5 eV on average, and was about as often too wide as too narrow.", "r²SCAN+U can choose the wrong magnetic order, or give one to a crystal that really has none.", "With a U, an order of the d orbitals can distort a crystal far more than it really does."], "caution": "Some of these results are doubtful; see the notes after them.", "structure": {"cell": {"a": 5.021, "b": 5.024, "c": 6.364, "alpha": 66.96, "beta": 89.83, "gamma": 60.12}, "sites": [["Ba", "1a", 0, 0, 0], ["Co", "1f", 0.5, 0, 0.5], ["C", "2i", 0.2408, 0.5213, 0.716], ["O", "2i", 0.0455, 0.3902, 0.2757], ["O", "2i", 0.339, 0.711, 0.7229], ["O", "2i", 0.4382, 0.2267, 0.7239]], "relaxed_in": "r²SCAN+U (U = 2.3 eV on Co)", "starting_structure": "a calculated one from the Alexandria database"}, "values": {"electron_mass_mₑ": "over 50", "electron_masses_by_direction_mₑ": {"along a": 40, "at 28° from the normal to the ac plane": "over 50", "at 2° from the normal to the ab plane": "over 50"}, "electron_density_of_states_mass_mₑ": 26, "effective_density_of_conduction_states_at_300_K_per_cm3": 3.3e+21, "distance_to_the_next_conduction_band_of_its_spin_eV": 0.67, "hole_mass_mₑ": 5.2, "hole_masses_by_direction_mₑ": {"at 4° from b": 2.8, "at 2° from the normal to the bc plane": 5.3, "at 16° from the normal to the ab plane": 29}, "hole_density_of_states_mass_mₑ": 5.5, "effective_density_of_valence_states_at_300_K_per_cm3": 3.2e+20, "distance_to_the_next_valence_band_of_its_spin_eV": 0.27}, "ground_state": {"method": "r²SCAN+U", "program": "dft", "energy_above_hull_meV_per_atom": 26, "magnetic_order": "antiferromagnetic"}, "notes_on_the_results": {"notes": ["Electrons: 39.6 mₑ along a, 270 at 28° from the normal to the ac plane and 450 at 2° from the normal to the ab plane, with a harmonic mean of 96. Their density-of-states mass, with all bands and valleys, is 25.8 mₑ. At the edge's own wavevector, the next band of its spin lies 0.72 eV higher. Among the states within 0.1 eV of the edge, that vertical distance falls to about 0.67 eV.", "The magnetic cell is twice as large as the crystal's primitive cell. That folds the bands, so the next band can be the same one, brought from another wavevector.", "The remaining notes are on the crystal's structure and ground state.", "The crystal's relaxation began in space group R-3 with 10 atoms in the primitive cell, and didn't keep that symmetry."], "on_the_method": {"known_error": "We have no test on magnets or on bands as narrow as its electrons' and holes', whose masses depend strongly on the functional and the U, and whose real carriers often hop as small polarons."}}, "run_times": {"this_property": ["r²SCAN+U single point with band energies, 5 runs (20 atoms, 180 k-points, spin-polarised): from 20 s (bands at 1 k-point) to 68 s (bands at 298 k-points) on 16 vCPUs (AMD EPYC), summing to 3.9 min.", "BoltzTraP2, band interpolation and Boltzmann transport (20 atoms, 8 bands, 368 irreducible k-points): 5 s on 4 vCPUs (Intel Xeon).", "Together these used 62 vCPU-minutes."]}}